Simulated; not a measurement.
{"formula": "Ni2Fe3Nb(PO4)6", "space_group": "R3", "property": "magnetic ground state among collinear orders", "method": {"name": "r²SCAN+U (U = 2.4 eV on Ni and 2.5 eV on Fe)", "program": "dft", "known_error": "On oxides and halides with a U in our tests, it told rightly whether a magnet has a net moment or is an antiferromagnet in 158 of 184, missed measured ordered moments by 0.3 μB on average, and gave an order to 10 of 11 that really have none. Its competing phases and elements may have used any of our builds. Put on one zero, their energies agreed within 0.13 meV per atom in nine of ten, but about one magnetic run in fifty ended in another state."}, "notes": ["The moments are spins alone, and a site's is that within a sphere whose radius is about 0.4 of its atom's shortest bond.", "A label such as Ni1 counts that element's sites, in the structure's order.", "In our tests on oxides, the gap in r²SCAN with a U missed measured ones by 0.5 eV on average, and was about as often too wide as too narrow."], "caution": "Some of these results are doubtful; see the notes after them.", "values": {"magnetic_order": "ferrimagnetic", "kind_of_order_is_decided_in_this_method": false, "net_moment_μB_per_formula_unit": 1.0, "magnetisation_T": 0.027, "site_moments_μB": {"Ni1": -1.75, "Ni2": -1.76, "Fe1": -4.0, "Fe2": 4.02, "Fe3": 4.02, "O1": 0.08, "O4": 0.03, "O5": 0.07, "O6": -0.08, "O7": -0.07, "O8": 0.03}, "list_of_orders": [{"order": "the ground state's order (spins opposed in none of the Fe1–Ni1 pairs at 2.90 Å, all of the Fe3–Ni2 pairs at 2.92 Å, all of the Fe2–Ni2 pairs at 2.95 Å, all of the Fe1–Fe2 pairs at 4.32 Å and all of the Fe2–Ni1 pairs at 4.98 Å)", "energy_meV_per_magnetic_atom": -9.8}, {"order": "spins opposed in none of the Fe1–Ni1 pairs at 2.90 Å, none of the Fe3–Ni2 pairs at 2.92 Å, none of the Fe2–Ni2 pairs at 2.95 Å, all of the Fe1–Fe2 pairs at 4.32 Å and none of the Fe2–Ni1 pairs at 4.98 Å", "energy_meV_per_magnetic_atom": -9.8}, {"order": "spins opposed in none of the Fe1–Ni1 pairs at 2.90 Å, none of the Fe3–Ni2 pairs at 2.92 Å, none of the Fe2–Ni2 pairs at 2.95 Å, all of the Fe1–Fe2 pairs at 4.32 Å and all of the Fe2–Ni1 pairs at 4.98 Å", "energy_meV_per_magnetic_atom": -9.2}, {"order": "spins opposed in all of the Fe1–Ni1 pairs at 2.90 Å, all of the Fe3–Ni2 pairs at 2.92 Å, all of the Fe2–Ni2 pairs at 2.95 Å, all of the Fe1–Fe2 pairs at 4.32 Å and none of the Fe2–Ni1 pairs at 4.98 Å", "energy_meV_per_magnetic_atom": -8.8}, {"order": "Fe opposed to Ni (spins opposed in all of the Fe1–Ni1 pairs at 2.90 Å, all of the Fe3–Ni2 pairs at 2.92 Å, all of the Fe2–Ni2 pairs at 2.95 Å, none of the Fe1–Fe2 pairs at 4.32 Å and all of the Fe2–Ni1 pairs at 4.98 Å)", "energy_meV_per_magnetic_atom": -1.1}, {"order": "parallel spins", "energy_meV_per_magnetic_atom": 0}]}, "structure": {"cell": {"a": 8.59, "c": 20.488}, "sites": [["Ni", "3a", 0, 0, -0.0018], ["Ni", "3a", 0, 0, 0.495], ["Fe", "3a", 0, 0, 0.1398], ["Fe", "3a", 0, 0, 0.3508], ["Fe", "3a", 0, 0, 0.6373], ["Nb", "3a", 0, 0, 0.8509], ["P", "9b", 0.0041, 0.7086, 0.2446], ["P", "9b", 0.0332, 0.366, 0.4081], ["O", "9b", 0.003, 0.8035, 0.3064], ["O", "9b", 0.0124, 0.1955, 0.8025], ["O", "9b", 0.0095, 0.8308, 0.9185], ["O", "9b", 0.0199, 0.1843, 0.4214], ["O", "9b", 0.1398, 0.4647, 0.3488], ["O", "9b", 0.1451, 0.6822, 0.8503], ["O", "9b", 0.1664, 0.4873, 0.7356], ["O", "9b", 0.169, 0.6856, 0.2351]], "relaxed_in": "r²SCAN+U (U = 2.4 eV on Ni and 2.5 eV on Fe)", "starting_structure": "a calculated one from the Materials Project"}, "ground_state": {"method": "r²SCAN+U", "program": "dft", "energy_above_hull_meV_per_atom": 26}, "notes_on_the_results": {"notes": ["By their coarse meshes of k-points, the list's energies can be several meV off.", "The magnetic order is undecided, since the lowest states are too close to rank with confidence. One of them has opposed spins and no net moment, and the values are for another. Spins are opposed in all of the Fe3–Ni2 pairs at 2.92 Å and in all of the Fe2–Ni2 pairs at 2.95 Å.", "This is the lowest state found from 40 collinear starts. The list's distances and energies, per Ni or Fe atom, are from rougher runs with fewer k-points, on the structure relaxed from parallel spins. With the full k-points, and relaxed only where that promised a gain, this state lies 9.8 meV per Ni or Fe atom below parallel spins. Relaxing this order promised next to no gain, so its structure is the one to which the parallel start relaxed. The list leaves out further states, from −8.4 up."]}}